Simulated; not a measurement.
{"formula": "Ba2Mg2As2O", "space_group": "C2/m", "property": "Seebeck coefficient against doping and temperature", "of": {"carriers": "electrons"}, "method": {"name": "Boltzmann equation at a constant relaxation time, on HSE06's bands with spin–orbit coupling, as our own script fitted them to its levels and r²SCAN's", "program": "The DFT code and BoltzTraP2 26.3.1", "known_error": "In our only tests with gaps over 1 eV in r²SCAN, on three oxides and TiCoSb, whose gaps reach 2.2 eV, it fell short of all 14 measured coefficients, typically by a third."}, "notes": ["BoltzTraP2 interpolated the bands from 416 k-points that symmetry leaves distinct, and misses further points near the edges by about 1 meV.", "Each mass is that of one parabolic band with as many electrons and the same conductivity or Seebeck coefficient.", "The values without an axis are for grains of all orientations side by side. In so low a symmetry the axes are the conductivity's principal ones, which are found anew at each doping and temperature.", "While one sign of carrier conducts, the coefficient depends on how the relaxation time changes with energy, and not on its length. The second set of values has scattering in proportion to the density of states, which in doped crystals missed measurements by more, nearly always falling short, and sometimes had the wrong sign.", "Doping only moves the Fermi level in the static crystal's bands, which is crude at 10²¹ per cm³. Phonon drag and polarons are left out, and whether the crystal can be so doped or so heated isn't calculated.", "The remaining notes are on the crystal's structure and ground state.", "The gap in r²SCAN is typically 20 to 30% too narrow, by our tests."], "caution": "Some of these results are doubtful; see the notes after them.", "structure": {"cell": {"a": 12.26, "b": 4.296, "c": 7.592, "beta": 122.08}, "sites": [["Ba", "4i", 0.4502, 0, 0.698], ["Mg", "4i", 0.181, 0, 0.0736], ["As", "4i", 0.189, 0, 0.723], ["O", "2a", 0, 0, 0]], "relaxed_in": "r²SCAN", "starting_structure": "a calculated one from the Open Quantum Materials Database"}, "values": {"net_doping_per_cm3": [1e+18, 1e+19, 1e+20, 1e+21], "seebeck_coefficient_microvolt_per_K": {"300 K": [-377, -189, -57, null], "600 K": [-468, -274, -108, null], "900 K": [-527, -331, -156, null]}, "seebeck_coefficient_with_scattering_by_density_of_states_microvolt_per_K": {"300 K": [-328, -147, -31, null], "600 K": [-416, -223, -63, null], "900 K": [-465, -270, -91, null]}, "seebeck_coefficient_by_axis_microvolt_per_K": {"best conducting": {"300 K": [-378, -190, -57, null], "600 K": [-469, -274, -110, null], "900 K": [-528, -332, -157, null]}, "second": {"300 K": [-378, -190, -59, null], "600 K": [-471, -277, -114, null], "900 K": [-534, -338, -164, null]}, "third": {"300 K": [-376, -188, -53, null], "600 K": [-463, -268, -98, null], "900 K": [-516, -320, -141, null]}}, "conductivity_over_relaxation_time_1e18_per_ohm_m_s": {"300 K": [0.077, 0.76, 7.0, null], "600 K": [0.073, 0.73, 6.7, null], "900 K": [0.068, 0.68, 6.3, null]}, "conductivity_over_relaxation_time_by_axis_1e18_per_ohm_m_s": {"best conducting": {"300 K": [0.14, 1.3, 12, null], "600 K": [0.13, 1.3, 12, null], "900 K": [0.12, 1.2, 11, null]}, "second": {"300 K": [0.053, 0.53, 5.0, null], "600 K": [0.051, 0.51, 4.9, null], "900 K": [0.049, 0.49, 4.6, null]}, "third": {"300 K": [0.043, 0.42, 3.7, null], "600 K": [0.04, 0.39, 3.5, null], "900 K": [0.036, 0.35, 3.1, null]}}, "fermi_level_above_the_conduction_band_bottom_eV": {"300 K": [-0.05, 0.02, 0.18, null], "600 K": [-0.15, -0.02, 0.17, null], "900 K": [-0.28, -0.1, 0.14, null]}, "conductivity_mass_in_electron_masses": {"300 K": [0.37, 0.37, 0.4, null], "600 K": [0.38, 0.39, 0.42, null], "900 K": [0.41, 0.42, 0.45, null]}, "seebeck_mass_in_electron_masses": {"300 K": [0.4, 0.41, 0.41, null], "600 K": [0.41, 0.41, 0.43, null], "900 K": [0.43, 0.44, 0.47, null]}, "highest_power_factor_over_relaxation_time_1e10_W_per_m_K2_s": {"300 K": 3.0, "600 K": 10, "900 K": 23}, "doping_at_that_power_factor_per_cm3": {"300 K": 2e+19, "600 K": 8e+20, "900 K": 9e+20}, "seebeck_coefficient_at_that_power_factor_microvolt_per_K": {"300 K": -132, "600 K": -56, "900 K": -82}, "with_a_coefficient_of_at_least_100_microvolt_per_K": {"highest_power_factor_over_relaxation_time_1e10_W_per_m_K2_s": {"600 K": 8.1, "900 K": 17}, "doping_at_that_power_factor_per_cm3": {"600 K": 6e+19, "900 K": 3e+20}, "seebeck_coefficient_at_that_power_factor_microvolt_per_K": {"600 K": -136, "900 K": -101}}, "gap_of_these_bands_eV": 1.84}, "ground_state": {"method": "r²SCAN", "program": "dft", "energy_above_hull_meV_per_atom": 56, "magnetic_order": "none"}, "notes_on_the_results": {"notes": ["The bands are r²SCAN's, corrected by a fit to HSE06's own levels at 49 k-points. Near the edges the fit misses a point that is left out of it by about 2 meV, on average.", "The bands have a gap of 1.84 eV, against a gap of 1.53 eV in r²SCAN with spin–orbit coupling.", "Within 0.3 eV of their bottom, the conduction bands have minima at the zone-boundary point k = (1, 0, 0) (one valley). Here k is in the reciprocal axes of the conventional cell. Valleys with a barrier of under 15 meV between them count as one.", "A null Seebeck coefficient at one doping is where the Fermi level would lie over 0.5 eV beyond the gap, which wasn't calculated.", "The highest power factor is sought among the dopings of 10¹⁷ to 10²¹ per cm³ that give the coefficient the carriers' own sign, and leave the Fermi level within 0.5 eV of the gap. At 600 and 900 K it is still rising at one of those limits. At 600 and 900 K its coefficient is under 100 μV/K in size, so the carriers' own conduction of heat would leave a poor thermoelectric."]}, "run_times": {"this_property": ["r²SCAN+SOC single point with band energies, 7 runs (7 atoms, 60 k-points): from 5 s (bands at 13 k-points) to 25 s (bands at 94 k-points) on 16 vCPUs (Intel Xeon), summing to 1.9 min.", "r²SCAN+SOC single point with band energies (7 atoms, 60 k-points, bands at 3 k-points): 17 s on 4 vCPUs (Intel Xeon).", "Gaussian-process model of a hybrid's correction to the bands, 3 runs: 2 s each on 4 vCPUs (Intel Xeon), summing to 6 s.", "HSE06+SOC single point with band energies, 2 runs (7 atoms, 36 k-points, light settings): 73 s (bands at 16 k-points) and 83 s (bands at 20 k-points) on 16 vCPUs (Intel Xeon).", "BoltzTraP2, band interpolation and Boltzmann transport (7 atoms, 6 bands, 416 irreducible k-points): 6 s on 4 vCPUs (Intel Xeon).", "BoltzTraP2, band interpolation and search for valleys (7 atoms, 6 bands, 416 irreducible k-points): 4 s on 4 vCPUs (Intel Xeon).", "Together these used 73 vCPU-minutes."]}}